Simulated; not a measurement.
{"formula": "Pd3AgZn", "space_group": "C2/m", "property": "optical response and colour of a metal", "method": {"name": "r²SCAN", "program": "dft", "known_error": "In our tests on 21 metals, its reflectance near 633 nm missed the measured one by 4 percentage points in the median, but by 19 to 28 in copper, TiN and AuAl₂, and in an earlier test by 38 in VN."}, "notes": ["The spectrum is that of independent particles, without local fields or spin–orbit coupling. The free electrons' damping isn't calculated, but taken as 0.1 eV. The transitions between bands are smeared by 0.1 eV, and their lifetimes, which would smooth peaks and dips, are left out.", "A reflectance is a flat surface's at normal incidence, and the colour is that of its mirror reflection in daylight. They and ε are means over polarisations. The film is free-standing and has that mean ε, and the sunlight is AM1.5G. The sphere is far smaller than the wavelength, and a value for a range is a mean over photon energy.", "r²SCAN puts the filled d bands of Ag too high, so any transitions from them begin too low, in a true metal by some tenths of an eV.", "The lowest plasmon is taken as the first energy at which ε₁ rises through zero with an ε₂ under 2, or under 5 if that zero is sharp."], "structure": {"cell": {"a": 14.809, "b": 2.89, "c": 7.236, "beta": 104.23}, "sites": [["Pd", "4i", -0.001, 0, 0.2879], ["Pd", "4i", 0.1935, 0, 0.3569], ["Pd", "4i", 0.2005, 0, 0.8397], ["Ag", "4i", 0.404, 0, 0.9554], ["Zn", "4i", 0.3914, 0, 0.4428]], "relaxed_in": "r²SCAN", "starting_structure": "a calculated one from the Alexandria database"}, "values": {"unscreened_plasma_energy_of_free_electrons_eV": 5.59, "least_unscreened_plasma_energy_over_polarisations_eV": 4.49, "polarisation_of_plasmon_and_onset": "in the direction in which the crystal conducts best", "lowest_plasmon_eV": null, "interband_onset_eV": null, "reflectance_percent": {"450 nm": 53, "550 nm": 59, "633 nm": 61, "650 nm": 62}, "permittivity_at_633_nm": {"ε1": -7.2, "ε2": 18}, "interband_ε2": {"0.5 eV": 38, "0.75 eV": 26, "1 eV": 24, "1.25 eV": 24, "1.5 eV": 22, "2 eV": 17, "3 eV": 9.8, "5 eV": 5.0}, "plasmonic_quality_−ε1/ε2_at_633_nm": 0.4, "colour_CIELAB": {"L*": 81, "a*": 0, "b*": 6, "C*": 6}, "sunlight_absorbed_by_an_opaque_piece_percent": 36, "daylight_through_a_10_nm_film_percent": 28, "width_of_hyperbolic_range_eV": 0.0, "absorption_of_a_small_sphere_in_water_um2_per_um3": {"400 to 700 nm": 21, "700 to 1350 nm": 5.4}, "mean_interband_ε2_from_800_to_2500_nm": 26}, "ground_state": {"method": "r²SCAN", "program": "dft", "energy_above_hull_meV_per_atom": 16, "magnetic_order": "none"}, "notes_on_the_results": {"notes": ["The free electrons' plasma energy is 5.59 eV (6.1 along b, 6.0 at 9° from c and 4.5 nearly perpendicular to the bc plane). The plasmon is given for light polarised in the direction in which the crystal conducts best. That polarisation's ε₁ first rises through zero at 6.86 eV, but with an ε₂ of 3.1 that is too damped to count as a plasmon. With such a loss a zero counts only if its width is under a fifth of its energy, and this one's width is more than that energy. That polarisation has no plasmon up to 24 eV.", "For light polarised in the direction in which the crystal conducts best, the ε₂ of the transitions between bands is already over 1 at 0.3 eV, the lowest energy that is looked at, so no onset is given.", "The absorption of a small sphere of it in water has no strong, clear peak between 0.5 and 5 eV, but rises to 88 μm² per μm³ by 5 eV. The sphere's plasmon needs ε₁ near −3.5 and a small ε₂.", "From 6.67 eV to 6.99 eV, ε₁ is negative for one polarisation and positive for another, and that is the widest of several such stretches. But to count as hyperbolic it has to be larger in size than ε₂ in both, and no such range is 0.05 eV wide. Within that stretch it comes nearest at 6.86 eV, where ε is −0.19 + 2.7i nearly perpendicular to the bc plane and 0.20 + 2.8i at 4° from c."]}, "run_times": {"this_property": ["r²SCAN single point with independent-particle optics (10 atoms, 450 k-points, 165 bands, k·p interpolation between the k-points): 1.7 min on 16 vCPUs (AMD EPYC)."]}}